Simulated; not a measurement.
{"formula": "Li3NbO4", "space_group": "P2/c", "property": "phonon spectrum", "method": {"name": "harmonic phonons by finite displacements in r²SCAN", "program": "The DFT code for the forces and phonopy 4.13 for the interpolation, with our own scripts for the force constants and sums", "known_error": "In our tests of r²SCAN on insulators without moments, the highest optical frequency at Γ, without any longitudinal shift, was typically 1.3% from the measured one (91 crystals) and the entropy at 298 K 1.2% (62), with nine in ten within about 6 and 4%, but one soft polar mode was 30% too low."}, "notes": ["The force constants are from frozen waves at 8 distinct wavevectors, on a superlattice that is at least 10 Å across.", "The LO–TO splitting is from Born charges and ε∞ found by perturbation theory with r²SCAN.", "The optical frequencies at Γ are without the shift of the longitudinal modes.", "The sums over the modes are given whether or not the crystal survives to each temperature, and leave out anharmonicity and thermal expansion.", "An instability between the calculated wavevectors could be missed, as could a weak one to a uniform strain.", "The Debye temperature is that of a Debye spectrum with the same mean frequency, and can lie far from the usual one, which rests on the sound waves.", "The dispersion's lines are in the reciprocal axes of the conventional cell, and run from Γ up to the wave that doubles the primitive cell. A point with * is interpolated, which is least sure for the lowest branches, and can make a real mode imaginary. At ζ = 0 the longitudinal modes have their shift for that direction.", "Wavevectors q are in the reciprocal axes of the conventional cell.", "The remaining notes are on the crystal's structure and ground state.", "In a wide-gap oxide of Ti, V, Nb, Ta, Mo or W, the gap in r²SCAN is typically 0 to 15% below the measured edge of absorption, by our tests."], "values": {"has_imaginary_modes": false, "highest_frequency_cm-1": 830, "optical_frequencies_at_gamma_cm-1": [109, 186, 195, 201, 215, 222, 228, 231, 237, 245, 252, 266, 276, 278, 288, 293, 306, 313, 313, 320, 326, 348, 353, 369, 390, 391, 402, 411, 414, 437, 440, 440, 459, 459, 486, 500, 528, 531, 587, 592, 624, 703, 708, 762, 796], "highest_longitudinal_frequency_at_gamma_cm-1": 830, "frequencies_at_zone_boundary_cm-1": {"q = (0, 1/2, 0)": [66, 77, 99, 141, 172, 190, 198, 202, 223, 243, 247, 254, 256, 257, 275, 279, 282, 283, 284, 306, 316, 338, 339, 347, 368, 375, 378, 387, 398, 400, 421, 435, 436, 439, 455, 458, 481, 488, 489, 492, 547, 600, 627, 686, 692, 707, 811, 820], "q = (1/2, 0, 0)": [79, 83, 115, 158, 162, 199, 216, 220, 236, 243, 246, 248, 254, 255, 267, 274, 274, 300, 302, 312, 318, 322, 326, 342, 348, 375, 378, 379, 382, 385, 394, 415, 429, 438, 438, 451, 487, 504, 504, 555, 578, 590, 626, 627, 686, 762, 777, 815], "q = (0, 0, 1/2)": [94, 94, 144, 144, 200, 200, 215, 215, 239, 239, 250, 250, 266, 266, 282, 282, 286, 286, 299, 299, 308, 308, 335, 335, 345, 345, 374, 374, 395, 395, 417, 417, 436, 436, 450, 450, 470, 470, 518, 518, 591, 591, 627, 627, 755, 755, 792, 792], "q = (1/2, 1/2, 1/2)": [94, 94, 135, 135, 216, 216, 225, 225, 235, 235, 247, 247, 256, 256, 262, 262, 274, 274, 298, 298, 323, 323, 357, 357, 360, 360, 366, 366, 385, 385, 395, 395, 409, 409, 446, 446, 487, 487, 529, 529, 590, 590, 679, 679, 689, 689, 792, 792], "q = (1/2, 1/2, 0)": [96, 118, 135, 137, 175, 194, 203, 207, 231, 239, 244, 250, 258, 273, 277, 280, 286, 291, 311, 316, 329, 332, 343, 348, 350, 359, 369, 377, 385, 385, 403, 413, 416, 426, 445, 469, 471, 472, 521, 530, 565, 596, 603, 665, 706, 755, 782, 792], "q = (0, 1/2, 1/2)": [113, 113, 148, 148, 194, 194, 223, 223, 236, 236, 245, 245, 268, 268, 273, 273, 286, 286, 316, 316, 318, 318, 341, 341, 354, 354, 371, 371, 404, 404, 421, 421, 424, 424, 438, 438, 476, 476, 500, 500, 598, 598, 622, 622, 746, 746, 784, 784], "q = (1/2, 0, 1/2)": [125, 125, 138, 138, 203, 203, 210, 210, 222, 222, 237, 237, 250, 250, 262, 262, 276, 276, 288, 288, 308, 308, 332, 332, 365, 365, 375, 375, 383, 383, 395, 395, 415, 415, 459, 459, 510, 510, 513, 513, 598, 598, 672, 672, 703, 703, 786, 786]}, "dispersion_cm-1": {"(ζ, 0, 0)": {"ζ = 0": [0, 0, 0, 109, 188, 201, 203, 215, 222, 231, 232, 244, 245, 252, 276, 278, 287, 288, 293, 306, 313, 320, 326, 337, 348, 353, 375, 391, 394, 402, 414, 437, 440, 440, 454, 459, 486, 500, 528, 529, 587, 588, 592, 624, 708, 762, 796, 810], "ζ = 1/4*": [53, 57, 113, 115, 174, 206, 207, 214, 228, 233, 236, 247, 247, 252, 264, 274, 289, 299, 307, 309, 313, 314, 328, 339, 349, 359, 378, 387, 394, 396, 401, 417, 431, 437, 456, 462, 486, 493, 529, 547, 565, 578, 618, 631, 698, 762, 786, 813], "ζ = 1/2": [79, 83, 115, 158, 162, 199, 216, 220, 236, 243, 246, 248, 254, 255, 267, 274, 274, 300, 302, 312, 318, 322, 326, 342, 348, 375, 378, 379, 382, 385, 394, 415, 429, 438, 438, 451, 487, 504, 504, 555, 578, 590, 626, 627, 686, 762, 777, 815]}, "(0, ζ, 0)": {"ζ = 0": [0, 0, 0, 109, 186, 195, 201, 215, 228, 231, 237, 238, 245, 252, 266, 276, 288, 293, 299, 313, 313, 320, 320, 348, 353, 369, 390, 391, 402, 411, 412, 435, 437, 440, 459, 459, 461, 486, 500, 531, 539, 587, 624, 703, 705, 708, 796, 830], "ζ = 1/4*": [37, 63, 92, 99, 180, 192, 205, 211, 225, 234, 246, 248, 250, 250, 269, 280, 283, 289, 290, 310, 316, 329, 338, 344, 348, 373, 385, 395, 396, 406, 420, 435, 437, 438, 454, 459, 467, 488, 493, 522, 539, 593, 626, 695, 701, 706, 802, 827], "ζ = 1/2": [66, 77, 99, 141, 172, 190, 198, 202, 223, 243, 247, 254, 256, 257, 275, 279, 282, 283, 284, 306, 316, 338, 339, 347, 368, 375, 378, 387, 398, 400, 421, 435, 436, 439, 455, 458, 481, 488, 489, 492, 547, 600, 627, 686, 692, 707, 811, 820]}, "(0, 0, ζ)": {"ζ = 0": [0, 0, 0, 109, 187, 195, 201, 215, 222, 231, 235, 245, 252, 265, 276, 278, 288, 293, 306, 313, 313, 320, 326, 348, 353, 355, 389, 391, 402, 411, 414, 429, 437, 440, 440, 459, 468, 486, 500, 528, 587, 592, 624, 655, 708, 762, 796, 815], "ζ = 1/4*": [55, 64, 122, 131, 181, 203, 207, 213, 225, 233, 236, 254, 256, 269, 269, 284, 288, 288, 303, 307, 308, 316, 326, 343, 350, 362, 378, 390, 391, 411, 415, 420, 429, 437, 453, 456, 464, 485, 501, 525, 577, 614, 618, 638, 723, 772, 786, 810], "ζ = 1/2": [94, 94, 144, 144, 200, 200, 215, 215, 239, 239, 250, 250, 266, 266, 282, 282, 286, 286, 299, 299, 308, 308, 335, 335, 345, 345, 374, 374, 395, 395, 417, 417, 436, 436, 450, 450, 470, 470, 518, 518, 591, 591, 627, 627, 755, 755, 792, 792]}}, "density_of_states": {"bin_width_cm-1": 50, "percent_of_modes": [0, 3, 5, 3, 13, 14, 12, 12, 9, 7, 4, 3, 3, 2, 2, 4, 1]}, "mean_frequency_cm-1": 377, "mean_frequency_by_element_cm-1": {"Li": 343, "Nb": 253, "O": 434}, "debye_temperature_of_the_mean_frequency_K": 723, "widest_gap_cm-1": 0, "zero_point_energy_meV_per_atom": 70.1, "vibrational_free_energy_meV_per_atom": {"50 K": 70, "100 K": 69, "200 K": 63, "298 K": 49, "600 K": -28, "1000 K": -185}, "vibrational_entropy_J_per_K_mol_atoms": {"50 K": 0.5, "100 K": 2.8, "200 K": 9.9, "298 K": 16.6, "600 K": 31.4, "1000 K": 43.5}, "isochoric_heat_capacity_J_per_K_mol_atoms": {"50 K": 1.4, "100 K": 6.0, "200 K": 14.5, "298 K": 18.8, "600 K": 23.0, "1000 K": 24.2}, "isochoric_specific_heat_at_298_K_J_per_g_K": 0.845, "mean_on_site_force_constant_N_per_m": {"Li": 54, "Nb": 558, "O": 209}, "rms_displacement_along_one_axis_at_298_K_Å": {"Li": 0.125, "Nb": 0.068, "O": 0.08}, "rms_displacement_along_one_axis_at_0_K_Å": {"Li": 0.09, "Nb": 0.034, "O": 0.055}, "rms_displacement_by_axis_at_298_K_Å": {"Li": {"a": 0.125, "b": 0.127, "c": 0.125}, "Nb": {"a": 0.075, "b": 0.066, "c": 0.061}, "O": {"a": 0.08, "b": 0.082, "c": 0.078}}}, "structure": {"cell": {"a": 5.11, "b": 6.009, "c": 5.109, "beta": 108.78}, "sites": [["Li", "2e", 0, 0.0884, 0.25], ["Li", "2e", 0, 0.6283, 0.25], ["Li", "2f", 0.5, 0.8713, 0.25], ["Nb", "2f", 0.5, 0.3416, 0.25], ["O", "4g", 0.257, 0.136, 0.0172], ["O", "4g", 0.2749, 0.3901, 0.4976]], "relaxed_in": "r²SCAN", "starting_structure": "a calculated one from the Open Quantum Materials Database"}, "ground_state": {"method": "r²SCAN", "program": "dft", "energy_above_hull_meV_per_atom": 6, "magnetic_order": "none"}, "notes_on_the_results": {"notes": ["The zone's boundary is listed only where a wave doubles the cell. The softest mode there has 68% of its kinetic energy on Nb, 17% on O and 15% on Li. Li moves furthest.", "The spectrum has no gap wider than 6 cm⁻¹.", "The remaining notes are on the crystal's structure and ground state.", "The crystal lies 6 meV per atom above another structure of this formula, a measured one (COD 2009724) in space group I-43m."]}, "run_times": {"this_property": ["r²SCAN single point, 29 runs (16 atoms, 64 k-points): 10 to 17 s each on 4 vCPUs (AMD EPYC), summing to 6.5 min.", "r²SCAN single point, 88 runs (32 atoms, 32 k-points): 7 to 14 s each on 16 vCPUs (AMD EPYC), summing to 15 min.", "r²SCAN DFPT permittivity and Born charges with their ground state (16 atoms, 60 k-points, further k-points of its own for the field's response): 8 s on 16 vCPUs (AMD EPYC).", "phonopy, phonon spectrum and thermal properties from given force constants (16 atoms): 6 s on 4 vCPUs (AMD EPYC).", "phonopy, phonon density of states from given force constants (16 atoms): 4 s on 4 vCPUs (AMD EPYC).", "phonopy, phonon dispersion from given force constants (16 atoms): 2 s on 4 vCPUs (AMD EPYC).", "Together these used 4.4 vCPU-hours."]}}